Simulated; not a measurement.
{"formula": "Ca2AgZn3Sn4", "space_group": "P-4m2", "property": "electric field gradients and quadrupole couplings", "method": {"name": "r²SCAN", "program": "dft", "known_error": "In our tests on 74 crystals, 83 quadrupole couplings of various elements lay typically 10% from the measured ones, and within 25% four times in five, though small ones can be far off."}, "notes": ["The gradients are for atoms at rest. Vzz is the tensor's principal value of largest size. A coupling is the size of eQVzz/h, for the isotope's tabulated quadrupole moment Q (Stone, IAEA, INDC(NDS)-0833, 2021). A site's number counts its element's sites in the structure's order.", "Spin–orbit coupling is left out, which can move the gradients at and beside Sn. In our tests it moved some heavy elements' by next to nothing, and Bi's in Bi₂Se₃ by over half.", "The remaining notes are on the crystal's structure and ground state.", "r²SCAN puts grey tin, the reference for Sn, about 0.1 eV per atom too far below white tin, the metal (against the real difference in Mehl et al., arXiv:2010.07168). So a metal's formation energy can be about 0.1 eV too high for each Sn atom, as our fit to measured intermetallics also finds, with a wide scatter. That changes its energy above the hull only where elemental Sn is a competing phase."], "caution": "Some of these results are doubtful; see the notes after them.", "values": {"sites": {"Ca": {"Vzz_1e21_V_per_m2": 1.0, "asymmetry": 0.41, "isotope": "43Ca", "quadrupole_coupling_size_MHz": 0.986, "highest_NQR_line_MHz": 0.208}, "Ag": {"Vzz_1e21_V_per_m2": -3.55, "asymmetry": 0.0}, "Zn1": {"Vzz_1e21_V_per_m2": -2.11, "asymmetry": 0.0, "Vzz_axis": "along c", "isotope": "67Zn", "quadrupole_coupling_size_MHz": 6.21, "highest_NQR_line_MHz": 1.86}, "Zn2": {"Vzz_1e21_V_per_m2": -3.57, "asymmetry": 0.09, "Vzz_axis": "along c (towards a neighbouring Sn)", "isotope": "67Zn", "quadrupole_coupling_size_MHz": 10.5, "highest_NQR_line_MHz": 3.16}, "Sn1": {"Vzz_1e21_V_per_m2": -13.9, "asymmetry": 0.0}, "Sn2": {"Vzz_1e21_V_per_m2": -14.8, "asymmetry": 0.0}, "Sn3": {"Vzz_1e21_V_per_m2": 2.07, "asymmetry": 0.52}}}, "structure": {"cell": {"a": 4.513, "c": 11.572}, "sites": [["Ca", "2g", 0, 0.5, 0.2364], ["Ag", "1a", 0, 0, 0], ["Zn", "1b", 0.5, 0.5, 0], ["Zn", "2g", 0, 0.5, 0.6409], ["Sn", "1c", 0.5, 0.5, 0.5], ["Sn", "1d", 0, 0, 0.5], ["Sn", "2g", 0, 0.5, 0.8623]], "relaxed_in": "r²SCAN", "starting_structure": "a calculated one from the Alexandria database"}, "ground_state": {"method": "r²SCAN", "program": "dft", "energy_above_hull_meV_per_atom": 50, "magnetic_order": "none"}, "notes_on_the_results": {"notes": ["At Ca, Ag, Sn1, Sn2 and Sn3, a coarser mesh of k-points may change the gradient by up to a quarter, or by 0.04 × 10²¹ V/m² where it is small."]}, "run_times": {"this_property": ["r²SCAN single point with electric field gradients (10 atoms, 1,620 k-points): 26 s on 16 vCPUs (AMD EPYC).", "r²SCAN single point with electric field gradients (10 atoms, 784 k-points): 50 s on 4 vCPUs (AMD EPYC).", "Together these used 10 vCPU-minutes."]}}